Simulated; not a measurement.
{"formula": "HfCu3", "space_group": "Pmmn", "property": "optical response and colour of a metal", "method": {"name": "r²SCAN", "program": "dft", "known_error": "In our tests on 21 metals, its reflectance near 633 nm missed the measured one by 4 percentage points in the median, but by 19 to 28 in copper, TiN and AuAl₂, and in an earlier test by 38 in VN."}, "notes": ["The spectrum is that of independent particles, without local fields or spin–orbit coupling. The free electrons' damping isn't calculated, but taken as 0.1 eV. The transitions between bands are smeared by 0.1 eV, and their lifetimes, which would smooth peaks and dips, are left out.", "A reflectance is a flat surface's at normal incidence, and the colour is that of its mirror reflection in daylight. They and ε are means over polarisations. The film is free-standing and has that mean ε, and the sunlight is AM1.5G. The sphere is far smaller than the wavelength, and a value for a range is a mean over photon energy.", "r²SCAN puts the filled d bands of Cu too high, so any transitions from them begin too low, in a true metal by some tenths of an eV.", "The lowest plasmon is taken as the first energy at which ε₁ rises through zero with an ε₂ under 2, or under 5 if that zero is sharp. The strongest peak of energy loss can lie far higher. Over 8 eV ε₁ often grazes zero, so the plasmon can be many eV wide, and another zero could have counted. Its energy hasn't been tested against measurement."], "caution": "The crystal's structure or ground state is in some doubt; see the notes after the results.", "values": {"unscreened_plasma_energy_of_free_electrons_eV": 4.48, "least_unscreened_plasma_energy_over_polarisations_eV": 3.88, "polarisation_of_plasmon_and_onset": "along b", "lowest_plasmon_eV": 14.23, "interband_onset_eV": null, "reflectance_percent": {"450 nm": 48, "550 nm": 49, "633 nm": 53, "650 nm": 54}, "permittivity_at_633_nm": {"ε1": 1.0, "ε2": 15}, "interband_ε2": {"0.5 eV": 57, "0.75 eV": 40, "1 eV": 28, "1.25 eV": 23, "1.5 eV": 19, "2 eV": 15, "3 eV": 14, "5 eV": 9.9}, "colour_CIELAB": {"L*": 76, "a*": 2, "b*": 2, "C*": 3}, "sunlight_absorbed_by_an_opaque_piece_percent": 42, "daylight_through_a_10_nm_film_percent": 29, "width_of_hyperbolic_range_eV": 0.0, "absorption_of_a_small_sphere_in_water_um2_per_um3": {"400 to 700 nm": 17, "700 to 1350 nm": 5.5}, "mean_interband_ε2_from_800_to_2500_nm": 31}, "structure": {"origin_choice": 2, "cell": {"a": 4.399, "b": 5.58, "c": 4.521}, "sites": [["Hf", "2a", 0.25, 0.25, 0.1539], ["Cu", "2b", 0.25, 0.75, 0.1928], ["Cu", "4e", 0.25, 0.5078, 0.6594]], "relaxed_in": "r²SCAN", "starting_structure": "a calculated one from the Alexandria database"}, "ground_state": {"method": "r²SCAN", "program": "dft", "energy_above_hull_meV_per_atom": 35, "magnetic_order": "none"}, "notes_on_the_results": {"notes": ["The free electrons' plasma energy is 4.48 eV (3.9 along a, 5.4 along b and 4.0 along c). The plasmon is given for light polarised along b, where the crystal conducts best. That polarisation's ε₁ first rises through zero at 2.69 eV, but with an ε₂ of 7.9 that is too damped to count as a plasmon. The lowest zero that is sharp, or has little loss, is the plasmon at 14.23 eV.", "For light polarised along b, the ε₂ of the transitions between bands is already over 1 at 0.3 eV, the lowest energy that is looked at, so no onset is given. A clear window, in which it stays under 1 just above the plasmon, is looked for only where the plasmon lies under 5 eV.", "At 633 nm, by axis, ε is 3.9 + 12i along a, −8.9 + 9.7i along b and 8.0 + 24i along c. Depending on the polarisation, it reflects 41% along a, 66% along b and 52% along c, a contrast of 24 points by the unrounded values.", "The absorption of a small sphere of it in water has no strong, clear peak between 0.5 and 5 eV, but rises to 47 μm² per μm³ by 5 eV. The sphere's plasmon needs ε₁ near −3.5 and a small ε₂.", "From 1.01 eV to 2.68 eV, ε₁ is negative for one polarisation and positive for another, and that is the widest of several such stretches. But to count as hyperbolic it has to be larger in size than ε₂ in both, and no such range is 0.05 eV wide. Within that stretch it comes nearest at 2.18 eV, where ε is 7.5 + 13i along a, −4.9 + 8.5i along b and 5.9 + 23i along c.", "The remaining notes are on the crystal's structure and ground state.", "Learned potentials relaxed some other structures of this formula and put them higher, and DFT didn't calculate them, so one may still be lower."]}, "run_times": {"this_property": ["r²SCAN single point with independent-particle optics (8 atoms, 500 k-points, 131 bands, k·p interpolation between the k-points): 1.9 min on 4 vCPUs (AMD EPYC)."]}}